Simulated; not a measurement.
{"formula": "Ba2LaMoO6", "space_group": "P2_1/c", "property": "magnetic ground state among collinear orders", "method": {"name": "r²SCAN+U (U = 2.7 eV on Mo)", "program": "dft", "known_error": "On oxides and halides with a U in our tests, it told rightly whether a magnet has a net moment or is an antiferromagnet in 158 of 184, missed measured ordered moments by 0.3 μB on average, and gave an order to 10 of 11 that really have none. Its competing phases and elements may have used one too. Put on one zero, their energies agreed within 0.13 meV per atom in nine of ten, but about one magnetic run in fifty ended in another state."}, "notes": ["The moments are spins alone, and a site's is that within a sphere whose radius is about 0.4 of its atom's shortest bond. That holds only a third to three quarters of a 4d or 5d ion's spin.", "The gap in r²SCAN+U may be too narrow, but a U on Mo or W can also open a gap in a crystal that is really a metal.", "A U can give moments to a compound with one d electron that really has none, as it does the metal SrVO₃, and VO₂, whose ions really pair."], "caution": "Some of these results are doubtful; see the notes after them.", "structure": {"cell": {"a": 6.107, "b": 6.054, "c": 10.586, "beta": 125.17}, "sites": [["Ba", "4e", 0.2518, 0.0155, 0.7494], ["La", "2a", 0, 0, 0], ["Mo", "2d", 0.5, 0, 0.5], ["O", "4e", 0.2113, 0.0076, 0.2703], ["O", "4e", 0.2775, 0.7065, 0.032], ["O", "4e", 0.3361, 0.246, 0.5307]], "relaxed_in": "r²SCAN+U (U = 2.7 eV on Mo)", "starting_structure": "a calculated one from the Alexandria database"}, "values": {"magnetic_order": "ferromagnetic", "kind_of_order_is_decided_in_this_method": true, "net_moment_μB_per_formula_unit": 1.0, "magnetisation_T": 0.073, "site_moments_μB": {"Mo": 0.53}, "list_of_orders": [{"order": "parallel spins", "energy_meV_per_magnetic_atom": 0}, {"order": "spins opposed in none of the Mo–Mo pairs at 6.05 Å and 3/5 at 6.10 Å", "energy_meV_per_magnetic_atom": 1.2}, {"order": "spins opposed in none of the Mo–Mo pairs at 6.05 Å and 2/5 at 6.10 Å", "energy_meV_per_magnetic_atom": 1.8}, {"order": "spins opposed in all of the Mo–Mo pairs at 6.05 Å and 2/5 at 6.10 Å", "energy_meV_per_magnetic_atom": 2.2}]}, "ground_state": {"method": "r²SCAN+U", "program": "dft", "energy_above_hull_meV_per_atom": 19}, "notes_on_the_results": {"notes": ["By their coarse meshes of k-points, the list's energies can be several meV off.", "This is the lowest state found from nine collinear starts. The list's distances and energies, per Mo, are from rougher runs with fewer k-points, on the structure relaxed from parallel spins. With the full k-points, and relaxed only where that promised a gain, the best other state lies 1.2 meV per Mo higher. The list leaves out further states, from +3.1 up.", "The electrons with a U may settle in several states, and this is the lowest that a search found in this cell."]}}